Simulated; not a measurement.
{"material": "amorphous La₅₃Al₃₁Ti₁₆ oxide", "nominal_atomic_percent": {"Al": 12.02, "La": 20.54, "O": 61.24, "Ti": 6.2}, "how_its_cells_were_made": "The learned potential PET-MAD-S 1.6 cooled 6 melts of about 98 atoms (starting temperature 3500 to 4100 K) at 77 to 90 K/ps, with its pressure corrected to DFT's, to 45% of their starting temperature, and then to 300 K in a few ps. VASP, in r²SCAN+rVV10 without spin, then relaxed each glass's atoms and volume at 0 K. Springs kept the hot anions from pairing. So fast a quench leaves more disorder than a real glass has, and the composition may really crystallise or unmix.", "cells": 6, "density": {"method": "The volume that VASP's r²SCAN+rVV10 gave after the learned potential's quench.", "known_error": "It was 4% from the measured density (root mean square) in 45 oxide glasses and dense films.", "g_per_cm3": 5.11}, "thermal_conductivity": {"method": "Calculated by the harmonic theory of Allen and Feldman, in r²SCAN+rVV10 without spin, by our plane-wave PAW DFT code. That relaxed each cell's atoms again at its volume, to 0.003 eV/Å, and found its force constants by perturbation theory, at 500 eV and Γ. They were interpolated to 4×4×4 wavevectors, with the long-ranged forces of the Born charges. A mode's diffusivity sums its couplings to the others by the heat flux, and we gave that sum's delta function a Gaussian's standard deviation of 1 to 1.1 meV, which is four spacings of the lower half of the modes. The modes have Bose–Einstein statistics, and the structure is frozen at every temperature. Anharmonicity, the long free paths of sound waves, any electrons' heat and a film's interfaces are left out.", "known_error": "It usually reads low, and it failed its check on films. For about 55 bulk oxide glasses at room temperature, it gave a median 0.8 of the measured value, and 0.65 to 1.1 for eight in ten. About a quarter of those were measured as diffusivities, which we multiplied by our own heat capacities. For 19 oxide and nitride films the median was 0.8 too, but that range was 0.5 to 1.6, and it predicted the changes between one laboratory's films no better than assuming none. In–Zn and In–Ga–Zn oxides read 0.45 to 0.75, and no oxide of Hf or Zr could be checked. Other temperatures are nearly unchecked, and the cold values can be much lower still, as Si₃N₄'s was at 100 K.", "numerical_tests": "In tests on three to fourteen oxide cells each, other k-points, a higher cutoff or HSE06 moved the value at 300 K by under 2%. Twice the atoms moved Al₂O₃'s by 2%, and SiO₂'s by −1 ± 8%. VASP's force constants, with our own sum, agreed within 3% in two cells.", "cautions": ["Some of these results are doubtful; see the notes after them."], "at_300_k_w_per_m_k": 0.748, "its_standard_error_over_the_cells": 0.01, "by_cell_at_300_k_w_per_m_k": {"1": 0.774, "2": 0.761, "3": 0.683, "4": 0.759, "5": 0.739, "6": 0.772}, "thermal_diffusivity_at_300_k_mm2_per_s": 0.343, "by_temperature_w_per_m_k": {"100 K": 0.388, "150 K": 0.529, "200 K": 0.629, "250 K": 0.699, "300 K": 0.748, "400 K": 0.809, "500 K": 0.844, "600 K": 0.864}, "notes_on_the_results": {"cautions": ["In cell 1, the Bragg reflections are near or over our limit for a glass, so there may be some crystalline order.", "In cells 2, 3 and 6, some interpolated modes away from Γ are imaginary, and are left out."]}}, "minimum_thermal_conductivity": {"method": "Cahill and Pohl's formula, for comparison, with the speeds of sound from Voigt's averages of VASP's r²SCAN+rVV10 elastic constants. For those a learned potential proposed how the ions follow a strain.", "known_error": "For about 75 oxides and nitrides, the value at 300 K was a median 1.0 times the measured one, and 0.7 to 1.6 for eight in ten. Such cells' Young's moduli average about a fifth under the measured ones, so the speeds are probably a tenth low.", "longitudinal_and_transverse_speeds_km_per_s": [4.88, 2.5], "at_300_k_w_per_m_k": 0.84, "at_high_temperature_w_per_m_k": 0.92}, "thermodynamics": {"method": "Our harmonic sums over the same r²SCAN+rVV10 modes of our DFT code, at constant volume.", "known_error": "They weren't checked against measurements. They leave out anharmonicity, expansion, the glass transition and the configurational entropy.", "heat_capacity_j_per_g_k": {"100 K": 0.191, "150 K": 0.277, "200 K": 0.343, "250 K": 0.391, "300 K": 0.427, "400 K": 0.473, "500 K": 0.5, "600 K": 0.516}, "vibrational_entropy_at_300_k_j_per_k_and_mole_of_atoms": 21.3, "zero_point_energy_mev_per_atom": 66.6}, "vibrations": {"method": "Our sums over the same harmonic r²SCAN+rVV10 modes and Allen–Feldman diffusivities of our DFT code, with the cells pooled. A participation ratio is 1 where all atoms share a mode's energy equally.", "known_error": "They weren't checked against measurements. In four cells of various glasses, VASP's wavenumbers agreed within about 5 cm⁻¹ (root mean square). So small a cell describes the lowest band poorly, and overstates a localised mode's participation ratio.", "columns": ["per cent of the modes", "their mean diffusivity in mm²/s", "per cent of the conductivity at 300 K", "their mean participation ratio at Γ", "per cent of the infrared intensity at Γ, by the Born charges of every cell"], "by_wavenumber_per_cm": {"0 to 50": [2.5, 0.756, 7.1, 0.15, 0.4], "50 to 100": [9.0, 0.472, 16.0, 0.21, 1.5], "100 to 150": [10.0, 0.386, 14.3, 0.28, 3.9], "150 to 200": [9.4, 0.318, 10.8, 0.41, 6.6], "200 to 250": [8.6, 0.283, 8.5, 0.43, 7.8], "250 to 300": [8.6, 0.314, 8.9, 0.4, 8.2], "300 to 350": [8.1, 0.323, 8.2, 0.39, 8.2], "350 to 400": [7.2, 0.346, 7.4, 0.39, 9.5], "400 to 450": [6.2, 0.338, 5.7, 0.38, 6.8], "450 to 500": [4.6, 0.316, 3.7, 0.32, 4.7], "500 to 550": [4.2, 0.282, 2.7, 0.29, 4.9], "550 to 600": [3.1, 0.212, 1.4, 0.21, 4.0], "600 to 650": [2.9, 0.193, 1.0, 0.18, 6.0], "650 to 700": [3.8, 0.2, 1.3, 0.2, 9.1], "700 to 750": [3.9, 0.21, 1.2, 0.18, 6.6], "750 to 800": [3.6, 0.199, 1.0, 0.18, 5.5], "800 to 850": [2.5, 0.184, 0.6, 0.12, 3.4], "850 to 900": [1.3, 0.107, 0.1, 0.06, 2.0], "900 to 950": [0.6, 0.066, 0.0, 0.02, 0.8]}}, "dielectric_response": {"method": "Perturbation theory in r²SCAN+rVV10 by our DFT code, on a shifted 2×2×2 mesh, with the ions' part from the harmonic modes at Γ. One soft mode can dominate that part in a cell, so these are medians over every cell.", "known_error": "These weren't themselves checked against measurements. In 356 oxide cells both constants were a median 2% above those of a method in VASP, whose static constant erred by about 25% against measured oxides. That one was 1.6 to 1.8 times too high for five of nine films with much La or Zr, and only 0.4 to 0.6 of the four highest measured constants, those of Nb₂O₅, SrTa₂O₆, LaLuO₃ and a bismuth borate.", "electronic_dielectric_constant": 3.87, "static_dielectric_constant": 20.1, "mean_born_charges_e": {"Al": 2.72, "La": 4.07, "O": -2.32, "Ti": 4.02}}, "run_times": ["r²SCAN+rVV10 relaxation, perturbation theory with a field and Allen–Feldman sums in our DFT code, 6 runs (98 atoms): 519 to 595 s each on 16 vCPUs (AMD EPYC)."]}